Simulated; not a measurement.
{"formula": "K2(ClF4)(HF2)", "space_group": "P-1", "property": "Bader charges", "method": {"name": "r²SCAN, with Bader's analysis of the density", "program": "our DFT code", "known_error": "In our tests on over 100 crystals, our DFT code's and VASP's mean charges of an element differed by 0.01 e in the median, and by about 0.3 e at most, in perchlorates, where our DFT code's match a calculation with all the electrons."}, "notes": ["Sites are numbered by element in the order of the structure's list, and are given only where an element's atoms differ by 0.05 e or more.", "A Bader charge is not an oxidation state: in a salt it's usually smaller, and in an alloy it also counts how the atoms share the space.", "Our own script averages the atoms' charges, and gives any maximum of the density on a bond between two like atoms of a non-metal or metalloid to those atoms.", "The remaining notes are on the crystal's structure and ground state.", "The gap of a halide in r²SCAN is typically 25 to 35% too narrow, by our tests."], "caution": "The crystal's structure or ground state is in some doubt; see the notes after the results.", "values": {"mean_charges_e": {"K": 0.91, "H": 0.73, "Cl": 1.19, "F": -0.62}, "charges_of_unlike_sites_e": {"F1": -0.81, "F2": -0.53, "F3": -0.53}, "mean_basin_volumes_Å3": {"K": 19.4, "H": 0.9, "Cl": 15.4, "F": 15.6}}, "structure": {"cell": {"a": 5.405, "b": 5.147, "c": 7.109, "alpha": 93.12, "beta": 110.97, "gamma": 121.22}, "sites": [["K", "2i", 0.4323, 0.711, 0.1894], ["H", "1a", 0, 0, 0], ["Cl", "1g", 0, 0.5, 0.5], ["F", "2i", 0.1155, 0.9047, 0.9398], ["F", "2i", 0.0668, 0.3574, 0.7291], ["F", "2i", 0.4295, 0.7197, 0.5764]], "relaxed_in": "r²SCAN", "starting_structure": "a calculated one from the Alexandria database"}, "ground_state": {"method": "r²SCAN", "program": "our DFT code", "energy_above_hull_meV_per_atom": 25, "magnetic_order": "none"}, "notes_on_the_results": {"notes": ["The remaining notes are on the crystal's structure and ground state.", "The crystal's relaxation moved far from the starting structure."]}, "run_times": {"this_property": ["Our DFT code, r²SCAN single point with Bader charges (10 atoms, 245 k-points): 7 s on 16 vCPUs (AMD EPYC)."]}}